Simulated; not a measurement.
{"formula": "Rb2NpPuO6", "space_group": "Fm-3m", "property": "effective masses", "method": {"name": "r²SCAN without spin–orbit coupling or phonons, as the bare bands' conductivity masses, averaged over each edge's carriers at 300 K", "program": "The DFT code and BoltzTraP2 26.3.1"}, "notes": ["The distance to the next band is the least at one k-point, among the states within 0.1 eV of the edge.", "The masses are averaged over magnetic domains.", "The moments are held in their order, which a real crystal may have lost at 300 K. Another order, even of nearly the same energy, can halve or double a heavy mass.", "In reality an actinide's 5f bands are much changed by spin–orbit coupling and by correlation, which are left out, so the figures for any edge that is made of them are only a rough guide.", "The remaining notes are on the crystal's structure and ground state.", "A partly filled 5f shell has several states in r²SCAN, and a calculation can end in one that is up to 0.1 eV per atom above the lowest, with another gap and another ranking of the magnetic orders.", "The ground state's moments on neptunium and plutonium are the spins alone, without the orbital moments that spin–orbit coupling brings. The real moments on neptunium and plutonium, and their order, may be quite different, or they may vanish.", "r²SCAN puts the filled 5f levels of neptunium and plutonium too high and the empty ones too low, so the real gap may be much wider than r²SCAN's, as it was by 1.5 to 2 eV in our tests of three dioxides.", "With spin–orbit coupling a gap in r²SCAN is usually too narrow, so it needn't be nearer the real one than the gap without.", "r²SCAN can choose the wrong magnetic order, or give one to a crystal that really has none."], "caution": "Some of these results are doubtful; see the notes after them.", "structure": {"cell": {"a": 8.629}, "sites": [["Rb", "8c", 0.25, 0.25, 0.25], ["Np", "4a", 0, 0, 0], ["Pu", "4b", 0.5, 0.5, 0.5], ["O", "24e", 0.2411, 0, 0]], "relaxed_in": "r²SCAN", "starting_structure": "a calculated one from the Alexandria database"}, "values": {"electron_mass_mₑ": 3.8, "electron_density_of_states_mass_mₑ": 4.5, "effective_density_of_conduction_states_at_300_K_per_cm3": 2.4e+20, "distance_to_the_next_conduction_band_of_its_spin_eV": 0.04, "hole_mass_mₑ": 21, "hole_density_of_states_mass_mₑ": 12, "effective_density_of_valence_states_at_300_K_per_cm3": 1e+21, "distance_to_the_next_valence_band_of_its_spin_eV": 0.06}, "ground_state": {"method": "r²SCAN", "program": "dft", "energy_above_hull_meV_per_atom": 58, "magnetic_order": "antiferromagnetic"}, "notes_on_the_results": {"notes": ["The gap of these bands, 1.09 eV, is well under HSE06's, 2.75, so their edges may be other states than the real ones, or have other shapes.", "The magnetic cell is twice as large as the crystal's primitive cell. That folds the bands, so the next band can be the same one, brought from another wavevector.", "The remaining notes are on the crystal's structure and ground state.", "A distortion to a lower symmetry strains the crystal by up to 0.4% and shifts atoms by up to 0.02 Å, which is averaged out in the structure that is given."], "on_the_method": {"known_error": "We have no test on magnets or on bands as narrow as its electrons' and holes', whose masses depend strongly on the functional, and whose real carriers often hop as small polarons."}}, "run_times": {"this_property": ["r²SCAN single point with band energies, 5 runs (20 atoms, 108 k-points, spin-polarised): from 2.5 min (bands at 55 k-points) to 4.2 min (bands at 320 k-points) on 16 vCPUs (Intel Xeon), summing to 17 min.", "BoltzTraP2, band interpolation and Boltzmann transport (20 atoms, 14 bands, 391 irreducible k-points): 6 s on 4 vCPUs (AMD EPYC).", "Together these used 4.7 vCPU-hours."]}}